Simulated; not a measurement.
{"formula": "Ni2AuGa", "space_group": "P4/mmm", "property": "relaxed structure and formation energy", "method": {"name": "r²SCAN", "program": "our DFT code", "known_error": "On alloys and other crystals with few anions or none in our tests, it missed measured formation enthalpies by 0.05 eV per atom and volumes by 1.5% on average. Its competing phases and elements may have used any of our builds. Put on one zero, their energies agreed within 0.13 meV per atom in nine of ten, but about one magnetic run in fifty ended in another state."}, "notes": ["A learned potential took the relaxation's first steps, and DFT finished it. No distortion of lower symmetry was looked for, except any that an order of spins or orbitals brings, so the crystal may be unstable against one.", "The values with spin–orbit coupling rest on a further run, with no atom moved. All the others leave it out. In our tests on six compounds, our DFT code and VASP differed by 0.01 eV per atom on average in the coupling's effect on the formation energy.", "The hull is built from a list of measured and predicted phases of these elements, in the same method. Most of those were relaxed by a learned potential and then loosely by DFT, which in a few left the potential's cell as it was.", "In our tests the cohesive energies of 22 transition metals missed by 0.4 eV per atom on average, and a compound carries its elements' errors in proportion.", "The states at the Fermi level are averaged over about 0.1 eV.", "The formation energy is relative to ferromagnetic fcc Ni, fcc Au and α-Ga.", "Our list of phases has no other structure of this formula, so none was compared."], "values": {"formation_energy_eV_per_atom": -0.188, "energy_above_hull_meV_per_atom": 61, "cohesive_energy_eV_per_atom": 4.08, "band_gap_eV": 0.0, "states_at_fermi_level_per_eV_per_atom": 0.33, "unenhanced_sommerfeld_coefficient_mJ_per_K2_per_mol_of_atoms": 0.77, "density_g_per_cm3": 12.34, "volume_Å3_per_atom": 12.92, "magnetic_order": "none", "formation_energy_with_spin_orbit_eV_per_atom": -0.207, "band_gap_with_spin_orbit_eV": 0.0, "states_at_fermi_level_with_spin_orbit_per_eV_per_atom": 0.31, "dimensions_of_bonding": 3, "is_polar": false, "nearest_neighbours_Å": {"Ni–Au": 2.61, "Ni–Ga": 2.61}, "neighbours": {"Ni": "4 Au at 2.61 Å, 4 Ga at 2.61 Å and 4 Ni at 2.69 Å [cuboctahedron]", "Au": "8 Ni at 2.61 Å and 4 Ga at 2.69 Å [cuboctahedron]", "Ga": "8 Ni at 2.61 Å and 4 Au at 2.69 Å [cuboctahedron]"}, "shortest_distances_of_other_pairs_Å": {"Au–Au": 3.57, "Ga–Ga": 3.57}, "lowest_mixture_of_other_formulas": [{"formula": "Ni2Ga", "space_group": "Pmma", "share_of_atoms": 0.75, "formation_energy_eV_per_atom": -0.333, "structure_is_by_analogy": true}, {"formula": "Au", "share_of_atoms": 0.25}], "energy_above_that_mixture_meV_per_atom": 61}, "structure": {"cell": {"a": 3.805, "c": 3.57}, "sites": [["Ni", "2e", 0, 0.5, 0.5], ["Au", "1a", 0, 0, 0], ["Ga", "1c", 0.5, 0.5, 0]], "relaxed_in": "r²SCAN", "before_relaxation": {"source": "a calculated one from the Alexandria database", "space_group": "P4/mmm", "cell": {"a": 3.858, "c": 3.611}, "sites": [["Ni", "2e", 0, 0.5, 0.5], ["Au", "1a", 0, 0, 0], ["Ga", "1c", 0.5, 0.5, 0]]}}, "notes_on_the_results": {"notes": ["No lower state came from starting with parallel spins."]}, "run_times": {"relaxation_and_ground_state": ["The learned potential PET-OMat, first guess at the structure, which DFT may not use (4 atoms): 8 s on 4 vCPUs (AMD EPYC).", "Our DFT code, r²SCAN single point, 4 runs (4 atoms): from 5 s (588 k-points, light settings) to 9 s (588 k-points, spin-polarised, light settings) on 4 vCPUs (AMD EPYC), summing to 28 s.", "Our DFT code, r²SCAN relaxation (4 atoms, 686 k-points, 6 steps): 12 s on 4 vCPUs (AMD EPYC).", "Our DFT code, r²SCAN relaxation (4 atoms, 4,056 k-points, 6 steps): 13 s on 16 vCPUs (AMD EPYC).", "Our DFT code, r²SCAN single point with band energies (4 atoms, 800 k-points, bands at 356 k-points): 9 s on 4 vCPUs (AMD EPYC).", "Our DFT code, r²SCAN single point with density of states (4 atoms, 2,662 k-points): 17 s on 4 vCPUs (AMD EPYC).", "Our DFT code, r²SCAN+SOC single point with density of states (4 atoms, 2,662 k-points): 17 s on 16 vCPUs (AMD EPYC).", "Together these used 13 vCPU-minutes."]}}